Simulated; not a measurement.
{"formula": "CsCr(NH3)6(ClO4)2Cl2", "space_group": "R-3", "property": "magnetic ground state among collinear orders", "method": {"name": "r²SCAN+U+rVV10 (U = 1 eV on Cr)", "program": "dft", "known_error": "On oxides and halides with a U in our tests, it told rightly whether a magnet has a net moment or is an antiferromagnet in 158 of 184, missed measured ordered moments by 0.3 μB on average, and gave an order to 10 of 11 that really have none. Its competing phases and elements may have used any of our builds. Put on one zero, their energies agreed within 0.13 meV per atom in nine of ten, but about one magnetic run in fifty ended in another state."}, "notes": ["The moments are spins alone, and a site's is that within a sphere whose radius is about 0.4 of its atom's shortest bond.", "In our tests on oxides, the gap in r²SCAN with a U missed measured ones by 0.5 eV on average, and was about as often too wide as too narrow."], "caution": "Some of these results are doubtful; see the notes after them.", "structure": {"cell": {"a": 7.237, "c": 27.103}, "sites": [["Cs", "3a", 0, 0, 0], ["Cr", "3b", 0, 0, 0.5], ["O", "6c", 0, 0, 0.3648], ["O", "18f", 0.0693, 0.2134, 0.7067], ["N", "18f", 0.0661, 0.5765, 0.1227], ["H", "18f", 0.0369, 0.3257, 0.551], ["H", "18f", 0.0707, 0.5325, 0.8597], ["H", "18f", 0.0687, 0.5134, 0.0893], ["Cl", "6c", 0, 0, 0.1297], ["Cl", "6c", 0, 0, 0.3112]], "relaxed_in": "r²SCAN+U+rVV10 (U = 1 eV on Cr)", "starting_structure": "a measured one from the Crystallography Open Database"}, "values": {"magnetic_order": "ferromagnetic", "kind_of_order_is_decided_in_this_method": false, "net_moment_μB_per_formula_unit": 3.0, "magnetisation_T": 0.085, "site_moments_μB": {"Cr": 2.55}}, "ground_state": {"method": "r²SCAN+U+rVV10", "program": "dft", "energy_above_hull_meV_per_atom": 406}, "notes_on_the_results": {"notes": ["The magnetic order is undecided, since the lowest states are too close to rank with confidence. One of them has opposed spins and no net moment, and the values are for another. The spins lie 7.2 Å or more apart and hardly couple, so they would be paramagnetic at all but the lowest temperatures.", "This is the lowest state found from five collinear starts. With the full k-points, and relaxed only where that promised a gain, the best other state, in which the share of Cr–Cr pairs that are opposed is 2/3 at 7.24 Å and 2/3 at 9.95 Å, lies within 0.1 meV per Cr of it."]}}